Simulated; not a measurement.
{"formula": "BaGa2Sb2O7", "space_group": "R32", "property": "lattice thermal conductivity", "of": {"temperature_K": 300}, "method": {"name": "the phonons' Boltzmann equation with three-phonon, four-phonon and isotope scattering, and wave-like tunnelling between branches, on forces from r²SCAN", "program": "The DFT code, phono3py 4.13 and FourPhonon 1.3, with our own scripts for the force constants", "known_error": "In our tests near 300 K, some in PBEsol, crystals that were too anharmonic for this method or had imaginary modes came out at 0.3 to 4 times the measured value."}, "notes": ["The crystal is taken as perfectly ordered, and any mixing of its elements on one kind of site, as in a solid solution, would usually lower the conductivity, and greatly if their masses differ widely.", "An element's sites are numbered in the order in which the structure lists them.", "Wavevectors q are in the reciprocal axes of the conventional cell.", "The values leave out spin–orbit coupling.", "The remaining notes are on the crystal's structure and ground state.", "The gap in r²SCAN is typically 20 to 30% too narrow, by our tests."], "caution": "Some of these results are doubtful; see the notes after them.", "values": {"conductivity_W_per_m_K": null}, "structure": {"cell": {"a": 5.519, "c": 24.686}, "sites": [["Ba", "3a", 0, 0, 0], ["Ga", "6c", 0, 0, 0.4275], ["Sb", "6c", 0, 0, 0.2226], ["O", "3b", 0, 0, 0.5], ["O", "18f", 0.0091, 0.6052, 0.9324]], "relaxed_in": "r²SCAN", "starting_structure": "a calculated one, made by putting other elements into a structure from the Materials Project or the Crystallography Open Database and relaxing it with the learned potential PET-OMat"}, "ground_state": {"method": "r²SCAN", "program": "dft", "energy_above_hull_meV_per_atom": 9, "magnetic_order": "none"}, "notes_on_the_results": {"notes": ["The conductivity isn't settled, since at 300 K the calculated widths of its phonons are on average 47.3% of their frequencies, counting none as over 100%, and we trust this perturbation theory only up to 8%. Without four-phonon scattering, whose calculated rates are unsure once they are so high, the mean width would be 9.4%. The fitted force constants give no imaginary phonon.", "The solution itself came to 0.61 W/(m K), as a mean over directions. That and the figures below may be far off, and count as no values. In our tests, crystals that were too anharmonic mostly came out at 0.4 to 0.9 times their measured conductivities, but CuI at 4 times. The force constants were fitted to the forces in 118 randomly displaced supercells, with Born charges found by perturbation theory with r²SCAN.", "By direction, the solution came to 0.62 W/(m K) in the plane of a and b, and 0.60 along c.", "The heat capacity is 1.80 MJ/(m³ K). In displacements as large as classical thermal motion's, the cubic forces are 18% of the harmonic ones. The strongest bonds set that figure, which says little of a loosely held atom. Over all the modes, most of which carry little heat, the phonons' widths are on average 47.3% of their frequencies, and would be 9.4% without four-phonon scattering. Four-phonon collisions make 47% of the scattering of those that carry the heat.", "Half of the heat is carried by phonons below 282 cm⁻¹, and nine tenths below 699, in a spectrum that reaches 920 and whose widest gap runs from 301 to 494. Half is carried by free paths of over 0.24 nm, in modes that hold 4.6% of the heat capacity. Half is carried by phonons that are faster than 1.5 km/s, and half by those that live longer than 0.19 ps. These medians follow whichever modes still carry the heat, so more scattering can raise them.", "By frequency, 65% of the heat is carried below 600 cm⁻¹, and from there, in steps of 100 cm⁻¹, the shares are 27 and 9%. By branch, counted from the lowest at each wavevector, the first 6 carry 1, 3, 2, 1, 3 and 6%, and the other 30 together 85%.", "These are the 8 modes with the largest shares of the heat on this mesh of 729 wavevectors, each with its number of equivalent wavevectors, its frequency, speed and lifetime, and their joint share: branch 33 at q = (1/9, 0, 2/3), ×6, 674 cm⁻¹, 6.9 km/s, 0.25 ps, 1.8%; branch 33 at q = (0, 1/9, 2/3), ×6, 675 cm⁻¹, 7.0 km/s, 0.21 ps, 1.5%; branch 33 at q = (0, 1/9, 1/3), ×6, 700 cm⁻¹, 7.1 km/s, 0.18 ps, 1.3%; branch 33 at q = (1/9, 0, 1/3), ×6, 700 cm⁻¹, 7.1 km/s, 0.18 ps, 1.2%; branch 33 at q = (1/9, 1/9, 4/3), ×12, 672 cm⁻¹, 3.4 km/s, 0.26 ps, 0.9%; branch 33 at q = (1/9, 1/9, 1), ×12, 681 cm⁻¹, 4.1 km/s, 0.18 ps, 0.9%; branch 33 at q = (1/9, 1/9, 1/3), ×12, 711 cm⁻¹, 3.1 km/s, 0.32 ps, 0.8%; branch 33 at q = (1/9, 0, 1), ×6, 659 cm⁻¹, 5.0 km/s, 0.20 ps, 0.8%. The modes nearest Γ also stand for the longer waves that the mesh misses, so their shares, and those of the lowest frequencies, depend on the mesh. The four-phonon rates are sampled at random, so the lifetime and share of a mode that is scattered mostly that way can be far off.", "It would be 47% higher without four-phonon scattering, the same with one isotope of each element, and the same by relaxation times. Tunnelling between modes gives 91% of it, or 0.56 W/(m K), which is left out of the shares of the heat above. In grains of 100 nm, whose walls scatter every phonon, it is 0.61 W/(m K), or 100% as much. That includes 0.56 W/(m K) of tunnelling, which was calculated again with the walls' scattering added to the modes' widths. Of the heat in those grains, tunnelling aside, half is carried below 282 cm⁻¹ and nine tenths below 699, and the lowest three branches carry 5%. With tunnelling, the conductivity within such a grain is 0.62 W/(m K) along a, 0.62 along b and 0.60 along c. Tunnelling isn't calculated again for the mean values without four-phonon scattering and with one isotope of each element, but is held at 0.56 W/(m K).", "By the fitted force constants, the lowest optical mode at Γ is 28 cm⁻¹, moving the atoms mostly perpendicular to c, with 70% of its kinetic energy on O (43% on O1 and 27% on O2), 17% on Sb and 12% on Ga; and the lowest mode of the waves that double the cell, at q = (0, 0, 3/2), is 25 cm⁻¹, moving the atoms mostly perpendicular to c, with 49% of its kinetic energy on Sb, 19% on Ba, 17% on O (16% on O2) and 14% on Ga. Under 40 cm⁻¹ the fit can be off by tens of cm⁻¹, and can hide a weak instability. A mode can be low because its atoms are heavy, so these shares needn't show which atom is held most loosely.", "At 300 K its phonons are strongly damped. Heat then also shifts their frequencies, which is left out, and can change the value by a third or more. The widths and the four-phonon share may be too high, and the conductivity too low, since the crystal has stiff bonds, with phonons up to 920 cm⁻¹, and where such bonds swing, as in a molecular ion, this method can overstate four-phonon scattering.", "A separate calculation of its harmonic spectrum, by frozen waves, found no imaginary mode at its own wavevectors."]}, "run_times": {"this_property": ["Drawing of randomly displaced supercells: 3 s on 4 vCPUs (AMD EPYC).", "r²SCAN single point, 70 runs: from 7 s (60 atoms, 4 k-points) to 15 s (60 atoms, 6 k-points) on 16 vCPUs (AMD EPYC), summing to 12 min.", "r²SCAN single point, 52 runs: from 11 s (48 atoms, 3 k-points) to 24 s (48 atoms, 6 k-points) on 4 vCPUs (AMD EPYC), summing to 16 min.", "r²SCAN DFPT permittivity and Born charges with their ground state (12 atoms, 49 k-points, further k-points of its own for the field's response): 12 s on 16 vCPUs (AMD EPYC).", "phono3py and FourPhonon, phonon Boltzmann transport with three-phonon scattering and randomly sampled four-phonon processes, after a fit of force constants to given forces (12 atoms, 729 three-phonon q-points): 3.9 min on 16 vCPUs (AMD EPYC).", "Together these used 5.4 vCPU-hours."]}}